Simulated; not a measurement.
{"formula": "AgGaTeS", "space_group": "I2_12_12_1", "property": "large polarons", "method": {"name": "r²SCAN+rVV10, by Fröhlich's model and Feynman's solution of it, from the band masses, the Born charges and the vibrations at Γ, with the response to a field in r²SCAN", "program": "dft", "known_error": "In our tests on six simple semiconductors and halides, the electrons' coupling lay within 20% of the value that follows from measurements in five (listed by Devreese, arXiv:cond-mat/0004497) and was half of it in CuCl (whose measured phonon we took from memory), and holes, edges of d or f bands and compounds of Pb, Bi or Po weren't tested."}, "notes": ["Spin–orbit coupling is left out. Where an edge is made of the levels of Te, other than s levels, it can change that carrier's mass severalfold, and the other values change with the mass.", "Masses are in electron masses, at the polar phonons' energy from each band edge, and α is the Fröhlich coupling. The model leaves out short-range forces, which can trap a carrier whatever its α.", "Here k is in the reciprocal vectors of the cell that is given.", "The remaining notes are on the crystal's structure and ground state.", "r²SCAN+rVV10 puts Cu's and Ag's filled d levels too high, so such a compound's gap is typically 0.6 to 1.1 eV too narrow, and can close."], "caution": "Some of these results are doubtful; see the notes after them.", "structure": {"cell": {"a": 5.803, "b": 6.272, "c": 11.094}, "sites": [["Ag", "4c", 0, 0.25, 0.0898], ["Ga", "4c", 0, 0.25, 0.6168], ["Te", "4a", 0.2521, 0, 0.25], ["S", "4b", 0.25, 0.5513, 0]], "relaxed_in": "r²SCAN+rVV10", "starting_structure": "a calculated one from the Open Quantum Materials Database"}, "values": {"electron_frohlich_coupling": null, "electron_polaron_binding_meV": null, "electron_polaron_mass_m_e": null, "hole_frohlich_coupling": null, "hole_polaron_binding_meV": null, "hole_polaron_mass_m_e": null, "mean_longitudinal_polar_phonon_meV": null}, "ground_state": {"method": "r²SCAN+rVV10", "program": "dft", "energy_above_hull_meV_per_atom": 34, "magnetic_order": "none"}, "notes_on_the_results": {"notes": ["A vibration at Γ is too near zero to tell whether the crystal would distort. It lies at 17i cm⁻¹, and its kinetic energy is 72% Ag and 16% Te.", "ε∞ is 7.97. What follows is for the undistorted crystal, and leaves out any vibration that stays imaginary with the long wave's own field. By the others, 1/ε∞ − 1/ε₀, as a mean over directions, is 0.0322. The longitudinal polar modes that screen most lie between 17 and 43 meV. Of all this, only ε∞ counts as a value.", "Electrons, at Γ: the conductivity mass is 0.14, and α uses ⟨√m⟩² = 0.14. Summed over the polar modes, α is 0.26, and with a mean phonon of 31 meV the length √(ħ/2mω) is 30.2 Å. The polaron is bound by 7.8 meV, and its mass is 0.14. None of these numbers for the electrons counts as a value, since the crystal may distort.", "Holes, at the zone-boundary point k = (0, 0, 1): the conductivity mass is 0.56, and α uses ⟨√m⟩² = 0.63. Summed over the polar modes, α is 0.54, and with a mean phonon of 31 meV the length √(ħ/2mω) is 14.0 Å. The polaron is bound by 16.7 meV, and its mass is 0.62. With the band's anisotropy, the coupling is taken to add to the polaron's mass as α = 0.64 would in a round band. By direction and band, the masses run from about 0.37 to 2.4 or more, so one mass stands for them only roughly. Another valley at Γ, 0.06 eV further from the gap, is left out. None of these numbers for the holes counts as a value, since the crystal may distort.", "With so narrow a calculated gap, ε∞ and a light band's mass can be far off, and the polarons' values with them."]}, "run_times": {"this_property": ["r²SCAN+rVV10 finite-difference Γ-point phonons with their ground state, 2 runs (8 atoms): 68 s (128 k-points) and 2.9 min (432 k-points) on 16 vCPUs (AMD EPYC).", "r²SCAN DFPT permittivity and Born charges with their ground state (8 atoms, 128 k-points, 432-point k-mesh for the density and further k-points of its own for the field's response): 66 s on 16 vCPUs (AMD EPYC).", "r²SCAN+rVV10 single point with band energies, 5 runs (8 atoms, 48 k-points): from 8 s (bands at 4 k-points) to 23 s (bands at 56 k-points) on 4 vCPUs (AMD EPYC), summing to 75 s.", "Together these used 88 vCPU-minutes."]}}